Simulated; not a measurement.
{"material": "Ca₃Au on CdTe(110)", "family": "metallic compounds on III–V and II–VI semiconductors", "design": {"semiconductor": "CdTe", "face": "(110)", "contact": "Ca3Au"}, "name": "Ca₃Au on CdTe(110)", "semiconductor": "CdTe", "semiconductor_face": "(110)", "contact": "Ca3Au", "contact_structure": "relaxed from COD 1510066", "contact_space_group": "Pnma", "spin": "none, so any magnetic order is left out", "terminating_element": null, "segregated_element": null, "method": "Periodic cells of alternating semiconductor and contact, each with two interfaces and its own orientation of the contact, which takes the strain. The learned potential PET-MAD chose each cell's endings and arrangement. Our DFT code then relaxed all but the semiconductor's middle in r²SCAN (PAW, 480 eV). A barrier joins r²SCAN's Fermi level to the bulk's HSE06 band edges through the electrostatic potential in that middle, with spin–orbit coupling in the valence edge. It and the interface energy are means of the cell's two interfaces. The interface energy is against the bulk semiconductor and the strained contact, whose strain energy is the learned potential's, at the chemical potentials given, which are in the middle of any range that is left free, and against the pure element for any added atoms. That with no reservoir has each cell at the potentials that favour it least, of those that the two crystals allow. A relaxation has settled once its forces are under 0.12 eV/Å and the next step promises under 0.03 eV, or once they are under 0.35 eV/Å and two steps have gained under 0.03 eV.", "check_against_measurements": {"summary": "This method failed its comparison with measurements on such contacts. Against 47 published barriers of cleanly laid contacts on III–V crystals, nearly all pure metals and two on an antimony-covered face, it was 0.30 eV off (root mean square), and 0.19 eV too low on average. The difference between two contacts on one crystal was 0.22 eV off, which is worse than the 0.17 eV of predicting none, though the difference between two semiconductors under one metal did beat that. These compounds, the ordered alloys and interface energies are unchecked. So these values are this method's, and aren't known to be a real contact's.", "properties": {}}, "notes": ["every interface is clean and at 0 K; the search lets the outer 3 to 4 Å of each crystal mix, which for a reactive metal can take up most or all of the contact, as that may be only 11 Å thick", "the search is short and can miss the lowest arrangement, and the barriers have no image lowering or band bending", "the k-mesh is shifted to leave out the zone's centre, so states at a band's very edge aren't sampled; a negative barrier means that the Fermi level lies in the band, and its size is rough", "VASP supplied the band edges' small steps from the k-mesh to the true extrema, and the spin–orbit shift", "the comparison with measurements above has no II–VI crystal; in a separate one, electron barriers on ZnS, ZnTe and CdTe were nearly 0.4 eV too low"], "caution": "Some of these results are doubtful; see the notes after them.", "electron_barrier_eV": -0.29, "hole_barrier_eV": 1.53, "hse06_band_gap_eV": 1.24, "interface_energy_J_per_m2": -2.27, "interface_energy_with_no_reservoir_J_per_m2": -1.76, "values_are": "means over the cells", "cells_without_a_result": 0, "barrier_standard_error_eV": 0.15, "barrier_standard_error_is": "from these cells' scatter", "chemical_potentials_against_the_elements_eV": {"Cd": -0.57, "Te": -0.57, "Ca": -0.33, "Au": -1.0}, "cells": [{"contact_face": "(100)", "contact_strains_percent": [-4.0, -6.4], "area_angstrom2": 60.9, "formula": "Au7Ca24Cd21Te28", "electron_barrier_eV": -0.44, "hole_barrier_eV": 1.68, "interface_energy_J_per_m2": -2.45, "rough_electron_barriers_at_the_semiconductors_upper_and_lower_faces_from_the_field_in_its_middle_eV": [-0.34, -0.53], "k_mesh": [4, 4, 1], "largest_force_eV_per_angstrom": 0.073, "relaxation_settled": true, "thickest_mixed_layer_angstrom": 7.6, "contact_atoms": 31, "contact_atoms_over_3.6_angstrom_from_the_semiconductors": 8, "structure_from_the_learned_potential": {"lattice_angstrom": [[0.0, 6.561, 0.0], [-9.278, 0.0, 0.0], [-0.194, 2.367, 43.99]], "species": ["Te", "Ca", "Au", "Cd", "Cd", "Te", "Ca", "Ca", "Ca", "Te", "Ca", "Te", "Te", "Te", "Ca", "Cd", "Te", "Te", "Cd", "Cd", "Te", "Te", "Cd", "Cd", "Te", "Te", "Cd", "Cd", "Te", "Te", "Cd", "Cd", "Te", "Te", "Cd", "Cd", "Te", "Te", "Cd", "Cd", "Te", "Te", "Cd", "Cd", "Te", "Te", "Cd", "Cd", "Cd", "Cd", "Te", "Te", "Ca", "Te", "Te", "Ca", "Ca", "Te", "Ca", "Au", "Te", "Ca", "Ca", "Au", "Ca", "Ca", "Au", "Ca", "Ca", "Ca", "Ca", "Au", "Ca", "Ca", "Au", "Ca", "Ca", "Ca", "Ca", "Au"], "cartesian_positions_angstrom": [[-2.138, 5.883, -19.406], [-6.663, 4.027, -18.68], [-0.267, 3.459, -18.492], [-6.896, 0.678, -17.472], [-9.082, 5.457, -16.658], [-4.774, 5.317, -16.233], [-4.564, 2.124, -15.873], [0.006, 2.114, -15.924], [-2.335, 5.296, -13.965], [-6.96, 2.131, -13.819], [-6.937, 5.468, -13.894], [-2.289, 2.009, -13.91], [-0.01, 5.282, -11.824], [-4.587, 5.379, -11.807], [-0.123, 2.076, -11.674], [-5.874, 3.069, -11.253], [-2.34, 1.8, -9.425], [-7.079, 1.611, -9.253], [-0.393, 6.313, -9.186], [-4.598, 0.054, -9.258], [-4.588, 4.937, -6.999], [0.024, 4.847, -6.907], [-2.306, 3.208, -6.964], [-6.873, 3.286, -6.93], [-2.32, 1.64, -4.639], [-6.959, 1.64, -4.639], [0.0, 0.0, -4.639], [-4.639, 0.0, -4.639], [0.0, 4.92, -2.32], [-4.639, 4.92, -2.32], [-6.959, 3.28, -2.32], [-2.32, 3.28, -2.32], [-6.959, 1.64, 0.0], [-2.32, 1.64, 0.0], [-4.639, 0.0, 0.0], [0.0, 0.0, 0.0], [-4.639, 4.92, 2.32], [0.0, 4.92, 2.32], [-2.32, 3.28, 2.32], [-6.959, 3.28, 2.32], [-2.32, 1.64, 4.639], [-6.959, 1.64, 4.639], [0.0, 0.0, 4.639], [-4.639, 0.0, 4.639], [-0.147, 4.965, 6.996], [-4.525, 5.024, 7.063], [-6.967, 3.369, 6.865], [-2.428, 3.123, 6.931], [-8.217, -0.227, 9.197], [-5.923, -1.462, 9.639], [-2.26, 2.044, 9.567], [-6.894, 2.315, 9.54], [-2.319, 5.372, 9.67], [-4.558, 5.44, 12.066], [-9.213, 5.627, 11.956], [-9.198, 2.372, 11.64], [-4.595, 2.144, 11.654], [-2.155, 2.667, 13.898], [-2.23, 6.13, 13.888], [-7.004, 2.001, 13.805], [-4.598, 6.915, 15.911], [-4.965, 3.66, 15.283], [-8.781, 4.018, 15.126], [-2.167, 4.675, 16.526], [-7.455, 7.425, 16.635], [-2.066, 1.736, 17.181], [-7.049, 3.719, 18.017], [-0.398, 5.171, 18.699], [-4.248, 5.213, 18.543], [-8.689, 1.915, 19.938], [-5.205, 1.887, 19.653], [-2.299, 0.621, 20.072], [-6.916, 4.892, 21.113], [-2.398, 3.366, 21.433], [-6.903, 1.293, 22.342], [-0.541, 6.523, 22.61], [-4.068, 6.552, 22.511], [-8.944, 3.194, 24.093], [-5.052, 3.128, 24.081], [-2.456, 4.659, 24.0]]}, "structure_relaxed_in_r2scan": {"lattice_angstrom": [[0.0, 6.561, 0.0], [-9.278, 0.0, 0.0], [-0.226, 2.36, 44.048]], "species": ["Te", "Ca", "Au", "Cd", "Cd", "Te", "Ca", "Ca", "Ca", "Te", "Ca", "Te", "Te", "Te", "Ca", "Cd", "Te", "Te", "Cd", "Cd", "Te", "Te", "Cd", "Cd", "Te", "Te", "Cd", "Cd", "Te", "Te", "Cd", "Cd", "Te", "Te", "Cd", "Cd", "Te", "Te", "Cd", "Cd", "Te", "Te", "Cd", "Cd", "Te", "Te", "Cd", "Cd", "Cd", "Cd", "Te", "Te", "Ca", "Te", "Te", "Ca", "Ca", "Te", "Ca", "Au", "Te", "Ca", "Ca", "Au", "Ca", "Ca", "Au", "Ca", "Ca", "Ca", "Ca", "Au", "Ca", "Ca", "Au", "Ca", "Ca", "Ca", "Ca", "Au"], "cartesian_positions_angstrom": [[-2.082, 5.845, -19.369], [-6.67, 4.01, -18.693], [-0.281, 3.447, -18.485], [-6.888, 0.676, -17.471], [-9.106, 5.427, -16.599], [-4.767, 5.293, -16.183], [-4.6, 2.108, -15.888], [0.01, 2.112, -15.938], [-2.288, 5.275, -14.038], [-6.964, 2.118, -13.785], [-6.974, 5.466, -13.936], [-2.307, 1.979, -13.919], [-0.003, 5.262, -11.775], [-4.57, 5.352, -11.802], [-0.148, 2.055, -11.742], [-5.963, 3.087, -11.291], [-2.316, 1.773, -9.385], [-7.064, 1.593, -9.204], [-0.302, 6.344, -9.188], [-4.591, 0.054, -9.311], [-4.592, 4.952, -6.99], [0.014, 4.852, -6.879], [-2.316, 3.222, -6.987], [-6.883, 3.301, -6.953], [-2.32, 1.64, -4.639], [-6.959, 1.64, -4.639], [0.0, 0.0, -4.639], [-4.639, 0.0, -4.639], [0.0, 4.92, -2.32], [-4.639, 4.92, -2.32], [-6.959, 3.28, -2.32], [-2.32, 3.28, -2.32], [-6.959, 1.64, 0.0], [-2.32, 1.64, 0.0], [-4.639, 0.0, 0.0], [0.0, 0.0, 0.0], [-4.639, 4.92, 2.32], [0.0, 4.92, 2.32], [-2.32, 3.28, 2.32], [-6.959, 3.28, 2.32], [-2.32, 1.64, 4.639], [-6.959, 1.64, 4.639], [0.0, 0.0, 4.639], [-4.639, 0.0, 4.639], [-0.167, 4.935, 6.933], [-4.551, 5.028, 7.016], [-6.966, 3.408, 6.9], [-2.447, 3.146, 6.945], [-8.24, -0.169, 9.131], [-6.03, -1.428, 9.692], [-2.246, 2.062, 9.548], [-6.869, 2.351, 9.537], [-2.323, 5.387, 9.712], [-4.521, 5.484, 11.997], [-9.242, 5.65, 11.917], [-9.164, 2.388, 11.66], [-4.599, 2.177, 11.686], [-2.173, 2.654, 13.858], [-2.24, 6.108, 13.924], [-7.001, 2.034, 13.84], [-4.634, 6.908, 15.88], [-4.961, 3.615, 15.399], [-8.806, 4.013, 15.177], [-2.177, 4.626, 16.523], [-7.471, 7.411, 16.674], [-2.09, 1.706, 17.186], [-7.049, 3.706, 17.998], [-0.43, 5.16, 18.701], [-4.254, 5.223, 18.532], [-8.667, 1.912, 19.971], [-5.209, 1.878, 19.621], [-2.296, 0.635, 20.08], [-6.897, 4.921, 21.102], [-2.387, 3.323, 21.496], [-6.9, 1.297, 22.408], [-0.544, 6.527, 22.653], [-4.042, 6.583, 22.544], [-8.926, 3.188, 24.132], [-5.047, 3.109, 24.139], [-2.482, 4.665, 24.033]]}}, {"contact_face": "(011)", "contact_strains_percent": [3.3, -5.6], "area_angstrom2": 91.3, "formula": "Au8Ca28Cd36Te41", "electron_barrier_eV": -0.13, "hole_barrier_eV": 1.38, "interface_energy_J_per_m2": -2.1, "rough_electron_barriers_at_the_semiconductors_upper_and_lower_faces_from_the_field_in_its_middle_eV": [-0.28, 0.01], "k_mesh": [4, 2, 1], "largest_force_eV_per_angstrom": 0.091, "relaxation_settled": true, "thickest_mixed_layer_angstrom": 6.3, "contact_atoms": 36, "contact_atoms_over_3.6_angstrom_from_the_semiconductors": 3, "structure_from_the_learned_potential": {"lattice_angstrom": [[4.639, 6.561, 0.0], [-9.278, 6.561, 0.0], [0.186, 0.018, 41.234]], "species": ["Au", "Au", "Te", "Cd", "Cd", "Ca", "Ca", "Ca", "Te", "Te", "Ca", "Cd", "Ca", "Te", "Te", "Ca", "Cd", "Te", "Te", "Ca", "Ca", "Cd", "Cd", "Te", "Te", "Te", "Cd", "Cd", "Te", "Te", "Te", "Cd", "Cd", "Cd", "Te", "Te", "Te", "Cd", "Cd", "Cd", "Te", "Te", "Te", "Cd", "Cd", "Cd", "Te", "Te", "Te", "Cd", "Cd", "Cd", "Te", "Te", "Te", "Cd", "Cd", "Cd", "Te", "Te", "Te", "Cd", "Cd", "Cd", "Te", "Te", "Te", "Cd", "Cd", "Cd", "Cd", "Cd", "Te", "Te", "Te", "Cd", "Ca", "Ca", "Te", "Ca", "Cd", "Te", "Cd", "Te", "Te", "Te", "Cd", "Te", "Ca", "Ca", "Ca", "Ca", "Au", "Ca", "Cd", "Au", "Te", "Ca", "Ca", "Au", "Au", "Ca", "Ca", "Ca", "Ca", "Ca", "Ca", "Ca", "Ca", "Au", "Au", "Ca", "Ca"], "cartesian_positions_angstrom": [[-4.404, 3.574, -19.093], [0.174, 7.612, -17.935], [0.852, 1.954, -17.423], [-2.342, 9.187, -17.537], [-1.508, 5.841, -16.664], [-3.725, 3.264, -16.133], [-3.309, 12.26, -16.132], [-5.504, 9.172, -16.168], [2.822, 5.629, -16.111], [-4.856, 6.134, -15.678], [0.38, 3.901, -14.858], [-2.298, 9.285, -14.544], [-2.708, 5.951, -13.382], [-2.086, 2.514, -13.576], [-6.661, 9.091, -13.228], [3.087, 5.832, -13.034], [-7.656, 5.36, -12.833], [0.09, 5.74, -11.985], [-5.041, 5.262, -11.589], [0.095, 8.865, -11.6], [0.107, 2.714, -11.222], [-5.212, 9.991, -10.787], [-4.769, 12.566, -9.68], [-2.41, 8.396, -9.535], [-2.275, 1.625, -9.371], [-7.05, 8.201, -9.202], [-4.632, 6.571, -9.152], [-0.141, 6.65, -9.069], [-4.632, 4.873, -6.937], [-4.612, 11.51, -6.988], [-0.016, 4.878, -6.964], [-2.339, 9.795, -6.997], [-6.897, 9.858, -6.897], [-2.333, 3.211, -6.968], [-2.32, 8.201, -4.639], [-6.959, 8.201, -4.639], [-2.32, 1.64, -4.639], [-4.639, 6.561, -4.639], [-9.278, 6.561, -4.639], [0.0, 6.561, -4.639], [-4.639, 4.92, -2.32], [-4.639, 11.481, -2.32], [0.0, 4.92, -2.32], [-2.32, 9.841, -2.32], [-6.959, 9.841, -2.32], [-2.32, 3.28, -2.32], [-2.32, 8.201, 0.0], [-6.959, 8.201, 0.0], [-2.32, 1.64, 0.0], [-4.639, 6.561, 0.0], [-9.278, 6.561, 0.0], [0.0, 6.561, 0.0], [-4.639, 4.92, 2.32], [-4.639, 11.481, 2.32], [0.0, 4.92, 2.32], [-2.32, 9.841, 2.32], [-6.959, 9.841, 2.32], [-2.32, 3.28, 2.32], [-2.32, 8.201, 4.639], [-6.959, 8.201, 4.639], [-2.32, 1.64, 4.639], [-4.639, 6.561, 4.639], [-9.278, 6.561, 4.639], [0.0, 6.561, 4.639], [-4.69, 4.904, 6.963], [-4.697, 11.526, 7.103], [0.065, 4.804, 6.846], [-2.425, 9.875, 6.884], [-6.88, 9.696, 7.027], [-2.347, 3.317, 6.89], [0.094, 6.686, 8.824], [-4.498, 6.347, 9.32], [-6.958, 8.072, 9.418], [-2.314, 8.29, 9.255], [-2.379, 1.947, 9.353], [-4.409, 12.43, 9.795], [-4.571, 9.15, 11.247], [-0.0, 2.403, 11.448], [-0.042, 5.499, 11.41], [0.068, 8.737, 11.556], [2.834, 5.896, 11.728], [-4.329, 5.462, 12.139], [-2.582, 11.564, 11.877], [-6.734, 9.868, 13.379], [-2.304, 8.681, 13.612], [-2.113, 1.566, 13.824], [-1.469, 5.414, 13.933], [-7.69, 6.061, 14.764], [-5.06, 4.131, 15.047], [-5.058, 7.77, 14.828], [3.294, 5.435, 15.528], [0.404, 2.393, 15.562], [0.472, 5.55, 16.432], [-1.632, 7.496, 16.43], [-2.084, 4.284, 16.514], [-4.115, 6.12, 17.072], [-6.499, 9.452, 17.614], [-7.006, 6.082, 17.772], [1.699, 8.03, 17.72], [-1.168, 9.702, 18.351], [-0.172, 1.172, 18.772], [0.045, 4.2, 19.009], [-3.921, 8.456, 19.01], [3.642, 5.144, 19.722], [-3.518, 4.632, 19.482], [-7.13, 8.276, 20.848], [-0.669, 7.593, 20.617], [-2.172, 10.98, 21.033], [-1.584, 1.88, 21.872], [-4.563, 9.544, 21.863], [-1.561, 4.914, 21.722], [-3.97, 6.594, 22.548], [1.325, 4.885, 22.686]]}, "structure_relaxed_in_r2scan": {"lattice_angstrom": [[4.639, 6.561, 0.0], [-9.278, 6.561, 0.0], [0.185, 0.008, 41.245]], "species": ["Au", "Au", "Te", "Cd", "Cd", "Ca", "Ca", "Ca", "Te", "Te", "Ca", "Cd", "Ca", "Te", "Te", "Ca", "Cd", "Te", "Te", "Ca", "Ca", "Cd", "Cd", "Te", "Te", "Te", "Cd", "Cd", "Te", "Te", "Te", "Cd", "Cd", "Cd", "Te", "Te", "Te", "Cd", "Cd", "Cd", "Te", "Te", "Te", "Cd", "Cd", "Cd", "Te", "Te", "Te", "Cd", "Cd", "Cd", "Te", "Te", "Te", "Cd", "Cd", "Cd", "Te", "Te", "Te", "Cd", "Cd", "Cd", "Te", "Te", "Te", "Cd", "Cd", "Cd", "Cd", "Cd", "Te", "Te", "Te", "Cd", "Ca", "Ca", "Te", "Ca", "Cd", "Te", "Cd", "Te", "Te", "Te", "Cd", "Te", "Ca", "Ca", "Ca", "Ca", "Au", "Ca", "Cd", "Au", "Te", "Ca", "Ca", "Au", "Au", "Ca", "Ca", "Ca", "Ca", "Ca", "Ca", "Ca", "Ca", "Au", "Au", "Ca", "Ca"], "cartesian_positions_angstrom": [[-4.349, 3.575, -19.112], [-0.046, 7.625, -17.991], [0.902, 1.944, -17.423], [-2.397, 9.284, -17.512], [-1.549, 5.71, -16.696], [-3.832, 3.171, -16.093], [-3.306, 12.33, -15.972], [-5.503, 9.22, -16.196], [2.829, 5.645, -16.082], [-4.804, 6.168, -15.682], [0.385, 3.882, -14.876], [-2.294, 9.372, -14.475], [-2.657, 5.881, -13.403], [-2.09, 2.484, -13.588], [-6.647, 9.104, -13.241], [3.059, 5.783, -12.989], [-7.71, 5.525, -12.685], [0.084, 5.678, -11.902], [-5.02, 5.258, -11.577], [0.096, 8.84, -11.619], [0.139, 2.59, -11.289], [-5.194, 9.925, -10.736], [-4.667, 12.578, -9.822], [-2.371, 8.367, -9.45], [-2.274, 1.622, -9.358], [-7.054, 8.176, -9.141], [-4.62, 6.583, -9.169], [-0.095, 6.647, -9.055], [-4.631, 4.885, -6.921], [-4.616, 11.569, -7.022], [-0.009, 4.873, -6.928], [-2.367, 9.842, -6.995], [-6.87, 9.887, -6.909], [-2.334, 3.213, -7.007], [-2.32, 8.201, -4.639], [-6.959, 8.201, -4.639], [-2.32, 1.64, -4.639], [-4.639, 6.561, -4.639], [-9.278, 6.561, -4.639], [0.0, 6.561, -4.639], [-4.639, 4.92, -2.32], [-4.639, 11.481, -2.32], [0.0, 4.92, -2.32], [-2.32, 9.841, -2.32], [-6.959, 9.841, -2.32], [-2.32, 3.28, -2.32], [-2.32, 8.201, 0.0], [-6.959, 8.201, 0.0], [-2.32, 1.64, 0.0], [-4.639, 6.561, 0.0], [-9.278, 6.561, 0.0], [0.0, 6.561, 0.0], [-4.639, 4.92, 2.32], [-4.639, 11.481, 2.32], [0.0, 4.92, 2.32], [-2.32, 9.841, 2.32], [-6.959, 9.841, 2.32], [-2.32, 3.28, 2.32], [-2.32, 8.201, 4.639], [-6.959, 8.201, 4.639], [-2.32, 1.64, 4.639], [-4.639, 6.561, 4.639], [-9.278, 6.561, 4.639], [0.0, 6.561, 4.639], [-4.735, 4.897, 6.921], [-4.716, 11.56, 7.121], [0.066, 4.785, 6.811], [-2.485, 9.874, 6.912], [-6.859, 9.693, 7.057], [-2.378, 3.345, 6.897], [0.1, 6.672, 8.805], [-4.521, 6.311, 9.307], [-6.944, 8.045, 9.404], [-2.323, 8.23, 9.208], [-2.456, 1.992, 9.332], [-4.326, 12.332, 9.919], [-4.522, 9.033, 11.298], [-0.031, 2.347, 11.416], [-0.068, 5.46, 11.374], [0.053, 8.705, 11.58], [2.78, 5.927, 11.654], [-4.287, 5.452, 12.109], [-2.472, 11.434, 11.833], [-6.739, 9.832, 13.316], [-2.298, 8.658, 13.645], [-2.159, 1.607, 13.804], [-1.52, 5.372, 13.908], [-7.707, 6.063, 14.707], [-5.086, 4.155, 15.083], [-5.082, 7.831, 14.944], [3.253, 5.438, 15.412], [0.41, 2.414, 15.531], [0.518, 5.514, 16.489], [-1.599, 7.438, 16.448], [-2.097, 4.306, 16.502], [-4.153, 6.137, 17.116], [-6.48, 9.5, 17.563], [-7.086, 6.091, 17.747], [1.818, 8.009, 17.705], [-1.169, 9.705, 18.276], [-0.131, 1.162, 18.996], [0.037, 4.145, 19.022], [-3.915, 8.465, 19.005], [3.639, 5.118, 19.737], [-3.516, 4.6, 19.45], [-7.114, 8.289, 20.898], [-0.621, 7.604, 20.51], [-2.154, 10.981, 21.032], [-1.59, 1.888, 21.906], [-4.519, 9.496, 21.825], [-1.53, 4.916, 21.662], [-3.894, 6.567, 22.547], [1.285, 4.942, 22.733]]}}], "notes_on_the_results": {"notes": ["in cells 1 and 2 the two interfaces together are rich in the semiconductor's anions, as the search could choose among a face's endings and add atoms; a real contact with fewer to draw on could have another barrier", "at electron barriers under 0.12 eV the Fermi level is inside r²SCAN's own conduction band, whose electrons may hold the barrier up", "in all of its cells the two crystals have mixed, so the interface isn't abrupt: the barrier there is that of the mixed layer found, and not of the contact's own crystal and face, and the interface energy includes the heat of that reaction, as far as this thin cell and short search let it go", "the search could add or remove atoms at the chemical potentials given, as if from a reservoir, and the interface energy includes what that gained; had the two crystals been their only source, with pure elements left over, the same cells would give −1.76 J/m², or less if those elements reacted in turn", "the calculated gap is 0.2 to 0.4 eV narrower than the measured one"]}, "run_times": ["structure search with the learned potential PET-MAD, 2 runs (80 to 113 atoms): 452 to 699 s each on 16 vCPUs (AMD EPYC).", "r²SCAN relaxation in our DFT code, 2 runs (80 to 113 atoms): 87 to 242 s each on 16 vCPUs (AMD EPYC, Intel Xeon).", "r²SCAN single point in our DFT code (80 atoms): 445 s on 16 vCPUs (AMD EPYC).", "r²SCAN single point in our DFT code (113 atoms): 138 s on 16 vCPUs (AMD EPYC)."]}